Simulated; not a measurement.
{"formula": "PdSc3O6", "space_group": "R-3", "property": "relaxed structure and formation energy", "method": {"name": "r²SCAN", "program": "dft", "known_error": "On oxides and halides in our tests, it missed measured formation enthalpies by 0.07 eV per atom and volumes by 1% on average. Its competing phases and elements may have used any of our builds. Put on one zero, their energies agreed within 0.13 meV per atom in nine of ten, but about one magnetic run in fifty ended in another state."}, "notes": ["A learned potential took the relaxation's first steps, and DFT finished it. No distortion of lower symmetry was looked for, except any that an order of spins or orbitals brings, so the crystal may be unstable against one.", "The hull is built from a list of measured and predicted phases of these elements, in the same method. Most of those were relaxed by a learned potential and then loosely by DFT, which in a few left the potential's cell as it was.", "In our tests the cohesive energies of 22 transition metals missed by 0.4 eV per atom on average, and a compound carries its elements' errors in proportion.", "A label such as Pd1 counts that element's sites, in the structure's order.", "The formation energy is relative to fcc Pd (ferromagnetic in r²SCAN, unlike the real metal; the moments lower that metal by about 10 meV per Pd atom), hcp Sc (ferromagnetic in r²SCAN, unlike the real metal; the moments lower that metal by about 40 meV per Sc atom) and O₂ molecules.", "Our list of phases has no other structure of this formula, so none was compared.", "Its gap is called direct or indirect in the zone of the magnetic cell, which is twice as large as the crystal's primitive cell and folds its bands.", "r²SCAN can choose the wrong magnetic order, or give one to a crystal that really has none."], "caution": "Some of these results are doubtful; see the notes after them.", "values": {"formation_energy_eV_per_atom": -2.964, "energy_above_hull_meV_per_atom": 71, "cohesive_energy_eV_per_atom": 6.29, "band_gap_eV": 1.27, "gap_is_direct": true, "least_direct_gap_eV": 1.27, "density_g_per_cm3": 4.69, "volume_Å3_per_atom": 11.93, "magnetic_order": "antiferromagnetic", "kind_of_order_is_decided_in_this_method": true, "net_moment_μB_per_formula_unit": 0.0, "dimensions_of_bonding": 3, "is_polar": false, "nearest_neighbours_Å": {"Pd–O": 2.0, "Sc–O": 2.03}, "neighbours": {"Pd1": "6 O at 2.00 Å [PdO₆ octahedron, angles 82 to 98°]", "Pd2": "6 O at 2.23 Å [PdO₆ octahedron, angles 79 to 101°]", "Sc": "6 O at 2.03 to 2.19 Å", "O1": "3 Sc (1 at 2.03, 1 at 2.09 and 1 at 2.16 Å) and 1 Pd at 2.23 Å", "O2": "1 Pd at 2.00 Å and 3 Sc (1 at 2.13, 1 at 2.15 and 1 at 2.19 Å)"}, "shortest_distances_of_other_pairs_Å": {"Pd–Sc": 3.09, "Sc–Sc": 3.22}, "lowest_mixture_of_other_formulas": [{"formula": "Sc2O3", "space_group": "Ia-3", "share_of_atoms": 0.625, "formation_energy_eV_per_atom": -3.857, "structure_is_from": "the Materials Project"}, {"formula": "Pd2Sc2O7", "space_group": "Fd-3m", "share_of_atoms": 0.275, "formation_energy_eV_per_atom": -2.055, "structure_is_from": "Alexandria"}, {"formula": "PdO", "space_group": "P4_2/mmc", "share_of_atoms": 0.1, "formation_energy_eV_per_atom": -0.586, "structure_is_from": "the Materials Project"}], "energy_above_that_mixture_meV_per_atom": 71}, "structure": {"cell": {"a": 8.926, "c": 10.375}, "sites": [["Pd", "3a", 0, 0, 0], ["Pd", "3b", 0, 0, 0.5], ["Sc", "18f", 0.0453, 0.2681, 0.2072], ["O", "18f", 0.0229, 0.2323, 0.4012], ["O", "18f", 0.0301, 0.1833, 0.8747]], "relaxed_in": "r²SCAN", "before_relaxation": {"source": "a calculated one from the Alexandria database", "space_group": "R-3", "cell": {"a": 9.012, "c": 10.475}, "sites": [["Pd", "3a", 0, 0, 0], ["Pd", "3b", 0, 0, 0.5], ["Sc", "18f", 0.0455, 0.2678, 0.2074], ["O", "18f", 0.023, 0.233, 0.4014], ["O", "18f", 0.03, 0.1835, 0.8727]]}}, "notes_on_the_results": {"notes": ["Through its 6 O, each Pd shares edges with 6 Sc, and corners with 6 Sc. Through its 6 O, Sc shares edges with 2 Pd and 4 Sc, and corners with 2 Pd and 4 Sc (Sc–O–Sc 128 to 132°).", "Without a U, the gap in r²SCAN of a compound with moments on an open d shell can be several times too narrow."]}, "run_times": {"relaxation_and_ground_state": ["The learned potential PET-MAD, first guess at the structure, which DFT may not use (20 atoms): 14 s on 4 vCPUs (AMD EPYC).", "r²SCAN single point, 4 runs (20 atoms): from 8 s (54 k-points, light settings) to 15 s (4×4×4 k-mesh, spin-polarised, light settings) on 4 vCPUs (AMD EPYC), summing to 51 s.", "r²SCAN single point, 5 runs (spin-polarised): from 11 s (40 atoms, 3×3×3 k-mesh, light settings) to 26 s (40 atoms, 98 k-points) on 16 vCPUs (AMD EPYC), summing to 94 s.", "r²SCAN relaxation (20 atoms, 81 k-points, spin-polarised, 7 steps): 12 s on 16 vCPUs (AMD EPYC).", "r²SCAN single point with band energies, 3 runs (40 atoms, 98 k-points, spin-polarised): from 30 s (bands at 15 k-points) to 61 s (bands at 55 k-points) on 16 vCPUs (AMD EPYC), summing to 2.2 min.", "Together these used 68 vCPU-minutes."]}}